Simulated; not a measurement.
{"formula": "CaMg6NiO8", "space_group": "P4/mmm", "property": "effective masses", "method": {"name": "r²SCAN+U without spin–orbit coupling or phonons, as the bare bands' conductivity masses, averaged over each edge's carriers at 300 K", "program": "The DFT code and BoltzTraP2 26.3.1"}, "notes": ["A carrier's mass is the harmonic mean over directions.", "The distance to the next band is the least at one k-point, among the states within 0.1 eV of the edge.", "The moments are held in their order, which a real crystal may have lost at 300 K. Another order, even of nearly the same energy, can halve or double a heavy mass.", "Values are capped at 50 mₑ. A heavier mass is only rough, and the interpolation's noise can make it far too light.", "The calculated cell is nearly 16 copies of a smaller one. That folds the bands, so the next band can be the same one, brought from another wavevector.", "These masses can depend strongly on the U, and with the same U two codes differed by a quarter in one of our tests. Real carriers in such a crystal may hop as small polarons, which are left out.", "The remaining notes are on the crystal's structure and ground state.", "In our tests on oxides of divalent Mn or Ni, the gap in r²SCAN with a U was mostly too narrow, by up to 1.8 eV.", "r²SCAN+U can choose the wrong magnetic order, or give one to a crystal that really has none."], "caution": "Some of these results are doubtful; see the notes after them.", "values": {"electron_mass_mₑ": 3.1, "electron_masses_by_direction_mₑ": {"in the ab plane": 2.1, "along c": "over 50"}, "electron_density_of_states_mass_mₑ": 4.7, "effective_density_of_conduction_states_at_300_K_per_cm3": 2.6e+20, "distance_to_the_next_conduction_band_of_its_spin_eV": 0.33, "hole_mass_mₑ": 1.8, "hole_masses_by_direction_mₑ": {"in the ab plane": 1.2, "along c": "over 50"}, "hole_density_of_states_mass_mₑ": 3.1, "effective_density_of_valence_states_at_300_K_per_cm3": 1.4e+20, "distance_to_the_next_valence_band_of_its_spin_eV": 0.12}, "structure": {"cell": {"a": 4.313, "c": 8.536}, "sites": [["Ca", "1a", 0, 0, 0], ["Mg", "1b", 0, 0, 0.5], ["Mg", "1d", 0.5, 0.5, 0.5], ["Mg", "4i", 0, 0.5, 0.2549], ["Ni", "1c", 0.5, 0.5, 0], ["O", "2e", 0, 0.5, 0.5], ["O", "2f", 0, 0.5, 0], ["O", "2g", 0, 0, 0.2647], ["O", "2h", 0.5, 0.5, 0.2506]], "relaxed_in": "r²SCAN+U (U = 2.4 eV on Ni)", "starting_structure": "a calculated one from the Materials Project"}, "ground_state": {"method": "r²SCAN+U", "program": "dft", "energy_above_hull_meV_per_atom": 78, "magnetic_order": "antiferromagnetic"}, "notes_on_the_results": {"notes": ["Electrons: 2.06 mₑ in the ab plane and 2500 along c, with a harmonic mean of 3.09. Their density-of-states mass, with all bands and valleys, is 4.70 mₑ. At the edge's own wavevector, the next band of its spin lies 0.48 eV higher. Among the states within 0.1 eV of the edge, that vertical distance falls to about 0.33 eV.", "Holes: 1.20 mₑ in the ab plane and 570 along c, with a harmonic mean of 1.80. Their density-of-states mass, with all bands and valleys, is 3.15 mₑ. At the edge's own wavevector, the next band of its spin lies 0.16 eV lower. Among the states within 0.1 eV of the edge, that vertical distance falls to about 0.12 eV."], "on_the_method": {"known_error": "We have no test on magnets or on bands as narrow as its electrons', whose masses depend strongly on the functional and the U, and whose real carriers often hop as small polarons."}}, "run_times": {"this_property": ["r²SCAN+U single point with band energies, 6 runs (32 atoms, 147 k-points, spin-polarised): from 11 s (bands at 1 k-point) to 99 s (bands at 320 k-points) on 16 vCPUs (AMD EPYC), summing to 5.2 min.", "BoltzTraP2, band interpolation and Boltzmann transport (32 atoms, 10 bands, 273 irreducible k-points): 5 s on 4 vCPUs (AMD EPYC).", "Together these used 84 vCPU-minutes."]}}